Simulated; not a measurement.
{"formula": "Ag5CuF8", "space_group": "Cm", "property": "orbital make-up of the electronic states", "method": {"name": "r²SCAN+U (U = 3 eV on Cu), with Löwdin's projections of the states", "program": "our DFT code", "known_error": "In our tests on eleven compounds of Cr to Ni, VASP's U, which acts on other orbitals than our DFT code's, gave the d states 1 to 9 points more of the valence edge, in one made the lowest empty state another band's, and moved the d states' centre up by up to 0.4 eV and the anion's p down by up to 0.6 in the five where those were compared, while another choice of orbitals often changes a share by 10 to 60% of itself."}, "notes": ["Our DFT code projects the states on free atoms' orbitals, made orthogonal by Löwdin's method, and our own script averages over energy, so counts and shares are approximate.", "A shell's centre is the mean energy of the middle 80% of its filled states, over all its element's atoms, and its marks are the means around their 10% and 90% points. Its count includes its share of the bonds, so a formally empty shell has one too.", "What a shell has below the lowest energy that is counted, as in the 2s bands of N, O and F, is left out, so its count can be short.", "Energies are from the valence-band top, and states are counted down to −12 eV. A shell may have gaps between its marks, so its centre is a mean and needn't be a level. Weight in a distant band can pull a mark far out, and the centre too.", "The U lowers the filled states of the shell that it acts on and raises the empty ones, so these figures depend on its size.", "The shares of the highest filled and the lowest empty state are means over any states that are degenerate with them. Those within 0.3 eV can differ, since a flatter band nearby can outweigh that state.", "The rest of the states lies in shells that aren't named, such as most elements' outer s, or in no orbital, as between the atoms. Most metals' empty p shells aren't projected on, so their neighbours' counts and shares take in part of that weight.", "The remaining notes are on the crystal's structure and ground state.", "r²SCAN+U can choose the wrong magnetic order, or give one to a crystal that really has none.", "Where Cu is beyond divalent, the gap and the moments can be false: r²SCAN with a U gave both to LaCuO₃, whose films are paramagnetic metals (Wang et al., arXiv:2504.07369, 2025).", "With a U, an order of the d orbitals can distort a crystal far more than it really does."], "caution": "The crystal's structure or ground state is in some doubt; see the notes after the results.", "values": {"filled_shells": {"Ag 4d": {"electrons_per_atom": 9.8, "centre_eV": -1.65, "lower_mark_eV": -4.0, "upper_mark_eV": -0.5}, "Cu 3d": {"electrons_per_atom": 9.1, "centre_eV": -3.66, "lower_mark_eV": -6.0, "upper_mark_eV": -2.0}, "F 2p": {"electrons_per_atom": 5.7, "centre_eV": -3.87, "lower_mark_eV": -5.5, "upper_mark_eV": -1.2}}, "shares_within_0.3_eV_of_the_valence_band_top_percent": {"Ag 4d": 68, "F 2p": 30, "Cu 3d": 1, "the rest": 1}, "shares_within_0.3_eV_of_the_conduction_band_bottom_percent": {"Ag 4d": 61, "F 2p": 35, "the rest": 3}, "shares_of_the_highest_filled_state_percent": {"Ag 4d": 68, "F 2p": 32, "the rest": 1}, "shares_of_the_lowest_empty_state_percent": {"Ag 4d": 61, "F 2p": 34, "the rest": 5}}, "structure": {"cell": {"a": 10.453, "b": 6.944, "c": 6.854, "beta": 129.51}, "sites": [["Ag", "2a", 0, 0, 0], ["Ag", "2a", 0.0139, 0, 0.5425], ["Ag", "2a", 0.3884, 0, 0.1572], ["Ag", "4b", 0.2614, 0.2569, 0.5432], ["Cu", "2a", 0.6335, 0, 0.9097], ["F", "2a", 0.3142, 0, 0.3817], ["F", "2a", 0.3694, 0, 0.8288], ["F", "2a", 0.6634, 0, 0.6604], ["F", "2a", 0.6954, 0, 0.2421], ["F", "4b", 0.1021, 0.2269, 0.8687], ["F", "4b", 0.4426, 0.3, 0.2093]], "relaxed_in": "r²SCAN+U (U = 3 eV on Cu)", "starting_structure": "a calculated one from the Alexandria database"}, "ground_state": {"method": "r²SCAN+U", "program": "our DFT code", "energy_above_hull_meV_per_atom": 36, "magnetic_order": "antiferromagnetic"}, "notes_on_the_results": {"notes": ["The remaining notes are on the crystal's structure and ground state.", "The crystal's relaxation began in space group F-43m with 14 atoms in the primitive cell, and didn't keep that symmetry.", "Another structure of this formula, one from Alexandria in space group I-4, lies 21 meV per atom below the crystal.", "The electrons with a U may settle in several states, and this is the lowest that a search found in this cell.", "The crystal has moments on Ag, which has no U, and in our tests on such compounds the gap in r²SCAN+U was typically a third of HSE06's."]}, "run_times": {"this_property": ["Our DFT code, r²SCAN+U single point with density of states (28 atoms, 75 k-points, 486-point k-mesh for the density of states, spin-polarised): 5.5 min on 16 vCPUs (AMD EPYC)."]}}